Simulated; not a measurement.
{"formula": "Sr2Ca2P2O", "space_group": "I4/mmm", "property": "elastic stiffness", "method": {"name": "r²SCAN, from the stresses under strains of about 1% with the atoms relaxed, at 0 K", "program": "dft", "known_error": "In our tests of r²SCAN on semiconductors and insulators without moments, the bulk modulus was typically 6% from the measured one (167 crystals), and the shear modulus 4%, mostly too high (57)."}, "notes": ["The constants are the independent ones, in Voigt's notation, with x along a and y in the plane of a and b.", "The first three moduli are a polycrystal's, as Hill's means of Reuss's and Voigt's bounds, and they give the sound speeds and the Debye temperature. The hydrostatic bulk modulus is a single crystal's, in the limit of zero pressure. The minimum conductivity is Cahill's estimate of what vibrations alone would carry in the same solid fully disordered, at high temperature, and isn't the crystal's.", "An elastically stable crystal can still have unstable vibrations.", "The remaining notes are on the crystal's structure and ground state.", "The gap in r²SCAN is typically 20 to 30% too narrow, by our tests."], "values": {"bulk_modulus_GPa": 61.4, "shear_modulus_GPa": 45.6, "young_modulus_GPa": 110, "poisson_ratio": 0.2, "elastically_stable": true, "elastic_constants_GPa": {"C11": 136, "C12": 29.1, "C13": 26.6, "C33": 118, "C44": 38.7, "C66": 50.4}, "density_g_per_cm3": 3.37, "hydrostatic_bulk_modulus_GPa": 61.2, "bulk_modulus_bounds_GPa": [61.2, 61.5], "shear_modulus_bounds_GPa": [45.1, 46.0], "universal_anisotropy_index": 0.1, "bulk_over_shear_modulus": 1.35, "young_moduli_along_x_y_z_GPa": [125, 125, 110], "linear_compressibilities_along_x_y_z_per_TPa": [5.08, 5.08, 6.17], "longitudinal_sound_speed_km_per_s": 6.02, "transverse_sound_speed_km_per_s": 3.68, "mean_sound_speed_km_per_s": 4.06, "debye_temperature_K": 422, "minimum_lattice_thermal_conductivity_W_per_m_K": 0.91}, "structure": {"cell": {"a": 4.56, "c": 15.808}, "sites": [["Sr", "4e", 0, 0, 0.1716], ["Ca", "4c", 0, 0.5, 0], ["P", "4e", 0, 0, 0.369], ["O", "2a", 0, 0, 0]], "relaxed_in": "r²SCAN", "starting_structure": "a calculated one, made by putting other elements into a structure from the Materials Project or the Crystallography Open Database and relaxing it with the learned potential PET-OMat"}, "ground_state": {"method": "r²SCAN", "program": "dft", "energy_above_hull_meV_per_atom": 0, "magnetic_order": "none"}, "run_times": {"this_property": ["r²SCAN relaxation in a fixed cell for the elastic constants, 2 runs (7 atoms, 147 k-points, 3 steps): 8 to 10 s each on 16 vCPUs (AMD EPYC).", "r²SCAN relaxation in a fixed cell for the elastic constants, 3 runs (7 atoms, 147 k-points): from 11 s (1 step) to 30 s (4 steps) on 4 vCPUs (AMD EPYC), summing to 66 s.", "Together these used 9.2 vCPU-minutes."]}}